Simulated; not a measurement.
{"formula": "TiSnSb", "space_group": "Fddd", "property": "relaxed structure and formation energy", "method": {"name": "r²SCAN", "program": "dft", "known_error": "On compounds other than oxides and halides in our tests, it missed measured formation enthalpies by 0.06 eV per atom and volumes by 1.6% on average. Its competing phases and elements may have used one too. Put on one zero, their energies agreed within 0.13 meV per atom in nine of ten, but about one magnetic run in fifty ended in another state."}, "notes": ["A learned potential took the relaxation's first steps, and DFT finished it. No distortion of lower symmetry was looked for, except any that an order of spins or orbitals brings, so the crystal may be unstable against one.", "The values with spin–orbit coupling rest on a further run, with no atom moved. All the others leave it out.", "The hull is built from a list of measured and predicted phases of these elements, in the same method. Most of those were relaxed by a learned potential and then loosely by DFT, which in a few left the potential's cell as it was.", "In our tests the cohesive energies of 22 transition metals missed by 0.4 eV per atom on average, and a compound carries its elements' errors in proportion.", "The states at the Fermi level are averaged over about 0.1 eV.", "The formation energy is relative to ω-Ti (lower in r²SCAN than its usual form), grey Sn and rhombohedral Sb.", "r²SCAN puts grey tin, the reference for Sn, about 0.1 eV per atom too far below white tin, the metal (against the real difference in Mehl et al., arXiv:2010.07168). So a metal's formation energy can be about 0.1 eV too high for each Sn atom, as our fit to measured intermetallics also finds, with a wide scatter. That changes its energy above the hull only where elemental Sn is a competing phase."], "values": {"formation_energy_eV_per_atom": -0.33, "energy_above_hull_meV_per_atom": 49, "cohesive_energy_eV_per_atom": 3.83, "band_gap_eV": 0.0, "states_at_fermi_level_per_eV_per_atom": 0.52, "unenhanced_sommerfeld_coefficient_mJ_per_K2_per_mol_of_atoms": 1.22, "density_g_per_cm3": 7.31, "volume_Å3_per_atom": 21.82, "magnetic_order": "none", "formation_energy_with_spin_orbit_eV_per_atom": -0.327, "band_gap_with_spin_orbit_eV": 0.0, "states_at_fermi_level_with_spin_orbit_per_eV_per_atom": 0.52, "dimensions_of_bonding": 3, "is_polar": false, "nearest_neighbours_Å": {"Ti–Ti": 2.81, "Ti–Sn": 2.89, "Ti–Sb": 2.9}, "neighbours": {"Ti": "2 Ti at 2.81 Å, 4 Sn (2 at 2.89 and 2 at 2.96 Å) and 4 Sb (2 at 2.90 and 2 at 2.95 Å)", "Sn": "4 Ti (2 at 2.89 and 2 at 2.96 Å), 3 Sn (2 at 3.19 and 1 at 3.27 Å) and 6 Sb (4 at 3.52 and 2 at 3.60 Å)", "Sb": "4 Ti (2 at 2.90 and 2 at 2.95 Å), 3 Sb (1 at 3.00 and 2 at 3.38 Å) and 6 Sn (4 at 3.52 and 2 at 3.60 Å)"}, "lowest_mixture_of_other_formulas": [{"formula": "TiSb", "space_group": "P6_3/mmc", "share_of_atoms": 0.667, "formation_energy_eV_per_atom": -0.567, "structure_is_from": "the Materials Project"}, {"formula": "Sn", "share_of_atoms": 0.333}], "energy_above_that_mixture_meV_per_atom": 49}, "measured": ["Measured at an unlisted temperature: a = 5.489 Å, b = 9.845 Å and c = 19.151 Å (Dashjav and Kleinke, Journal of Solid State Chemistry 176, 329, 2003; COD 1532679). The relaxed volume is 1.2% larger. In the measured cell, the relaxed fractional coordinates put every atom within 0.04 Å of its measured place.", "Measured: volume 21.56 Å³/atom (diffraction)."], "structure": {"origin_choice": 2, "cell": {"a": 5.473, "b": 9.809, "c": 19.508}, "sites": [["Ti", "16g", 0.125, 0.125, 0.2514], ["Sn", "16f", 0.125, 0.2917, 0.125], ["Sb", "16g", 0.125, 0.125, 0.548]], "relaxed_in": "r²SCAN", "before_relaxation": {"source": "a measured one from the Crystallography Open Database", "space_group": "Fddd", "origin_choice": 2, "cell": {"a": 5.489, "b": 9.845, "c": 19.151}, "sites": [["Ti", "16g", 0.125, 0.125, 0.2508], ["Sn", "16f", 0.125, 0.2952, 0.125], ["Sb", "16g", 0.125, 0.125, 0.5482]]}}, "notes_on_the_results": {"notes": ["Learned potentials relaxed some other structures of this formula and put them higher, and DFT didn't calculate them. The nearest is in space group P4/nmm, and is estimated to lie about 60 meV per atom higher.", "The relaxed crystal is itself among the listed phases, one from the Materials Project, and the Materials Project or the COD lists a sample in its space group.", "No lower state came from starting with parallel or opposed spins."]}, "run_times": {"relaxation_and_ground_state": ["r²SCAN single point, 11 runs: from 8 s (12 atoms, 160 k-points, light settings) to 4.7 min (24 atoms, 80 k-points, spin-polarised, light settings) on 4 vCPUs, summing to 12 min.", "r²SCAN relaxation (12 atoms, 160 k-points, 5 steps): 51 s on 4 vCPUs (Intel Xeon Platinum 8488C).", "r²SCAN single point with band energies (12 atoms, 160 k-points, bands at 147 k-points): 33 s on 4 vCPUs (AMD EPYC 9R45).", "r²SCAN single point with density of states (12 atoms, 81 k-points, 648-point k-mesh for the density of states): 47 s on 4 vCPUs (Intel Xeon Platinum 8488C).", "r²SCAN+SOC single point with density of states (12 atoms, 81 k-points, 648-point k-mesh for the density of states): 1.8 min on 4 vCPUs (Intel Xeon 6975P-C).", "Together these used 63 vCPU-minutes."]}}